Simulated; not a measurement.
{"material": "AuSn on Ge(111)", "family": "metallic compounds on silicon and germanium", "design": {"semiconductor": "Ge", "face": "(111)", "contact": "AuSn"}, "name": "AuSn on Ge(111)", "semiconductor": "Ge", "semiconductor_face": "(111)", "contact": "AuSn", "contact_structure": "relaxed from COD 1510301", "contact_space_group": "P6_3/mmc", "spin": "none, so any magnetic order is left out", "terminating_element": null, "segregated_element": null, "method": "Periodic cells of alternating semiconductor and contact, each with two interfaces and its own orientation of the contact, which takes the strain. The learned potential PET-MAD chose each cell's endings and arrangement. Our DFT code then relaxed all but the semiconductor's middle in r²SCAN (PAW, 480 eV). A barrier joins r²SCAN's Fermi level to the bulk's HSE06 band edges through the electrostatic potential in that middle, with spin–orbit coupling in the valence edge. It and the interface energy are means of the cell's two interfaces. The interface energy is against the bulk semiconductor and the strained contact, whose strain energy is the learned potential's, at the chemical potentials given, which are in the middle of any range that is left free, and against the pure element for any added atoms. That with no reservoir has each cell at the potentials that favour it least, of those that the two crystals allow. A relaxation has settled once its forces are under 0.12 eV/Å and the next step promises under 0.03 eV, or once they are under 0.35 eV/Å and two steps have gained under 0.03 eV.", "check_against_measurements": {"summary": "This method failed its comparison with measurements on such contacts. Against published barriers of 12 compound contacts on Si and Ge, half of them sputtered nitrides and most with one reading, it was 0.30 eV off (root mean square). The difference between two contacts was 0.36 eV off, which is worse than the 0.26 eV of predicting none, and had the right sign in only 7 of 18 pairs that differ by 0.2 eV or more. Three of the nitrides, including the worst miss, had an amorphous layer at the interface, which the calculation lacks, but it fails without them too. SiGe and interface energies are unchecked. So these values are this method's, and aren't known to be a real contact's.", "properties": {}}, "known_limit": "In the comparison with measurements, six of the seven contacts on Ge whose electron barriers were calculated under 0.35 eV measure 0.49 to 0.60 eV. So a low calculated electron barrier on Ge, or a high one for holes, is probably not a real contact's.", "notes": ["every interface is clean and at 0 K; the search lets the outer 3 to 4 Å of each crystal mix, which for a reactive metal can take up most or all of the contact, as that may be only 11 Å thick", "the search is short and can miss the lowest arrangement, and the barriers have no image lowering or band bending", "the k-mesh is shifted to leave out the zone's centre, so states at a band's very edge aren't sampled; a negative barrier means that the Fermi level lies in the band, and its size is rough", "VASP supplied the band edges' small steps from the k-mesh to the true extrema, and the spin–orbit shift"], "caution": "Some of these results are doubtful; see the notes after them.", "electron_barrier_eV": 0.67, "hole_barrier_eV": -0.02, "hse06_band_gap_eV": 0.65, "interface_energy_J_per_m2": 0.54, "interface_energy_with_no_reservoir_J_per_m2": 0.66, "values_are": "means over the cells", "cells_without_a_result": 0, "barrier_standard_error_eV": 0.08, "barrier_standard_error_is": "from the 0.14 eV by which such a contact's cells usually scatter", "chemical_potentials_against_the_elements_eV": {"Ge": 0.0, "Au": -0.19, "Sn": -0.19}, "cells": [{"contact_face": "(10-10)", "contact_strains_percent": [2.1, -2.1], "area_angstrom2": 97.6, "formula": "Au24Ge112Sn31", "electron_barrier_eV": 0.66, "hole_barrier_eV": -0.01, "interface_energy_J_per_m2": 0.7, "k_mesh": [4, 2, 1], "largest_force_eV_per_angstrom": 0.087, "relaxation_settled": true, "thickest_mixed_layer_angstrom": 0.0, "contact_atoms": 55, "contact_atoms_over_3.6_angstrom_from_the_semiconductors": 40, "structure_from_the_learned_potential": {"lattice_angstrom": [[0.0, 6.951, 0.0], [-14.047, -3.476, 0.0], [-1.475, 0.318, 40.365]], "species": ["Au", "Au", "Au", "Au", "Au", "Au", "Au", "Sn", "Sn", "Sn", "Sn", "Sn", "Au", "Sn", "Sn", "Ge", "Ge", "Ge", "Ge", "Ge", "Ge", "Ge", "Ge", "Ge", "Ge", "Ge", "Ge", "Ge", "Ge", "Ge", "Ge", "Ge", "Ge", "Ge", "Ge", "Ge", "Ge", "Ge", "Ge", "Ge", "Ge", "Ge", "Ge", "Ge", "Ge", "Ge", "Ge", "Ge", "Ge", "Ge", "Ge", "Ge", "Ge", "Ge", "Ge", "Ge", "Ge", "Ge", "Ge", "Ge", "Ge", "Ge", "Ge", "Ge", "Ge", "Ge", "Ge", "Ge", "Ge", "Ge", "Ge", "Ge", "Ge", "Ge", "Ge", "Ge", "Ge", "Ge", "Ge", "Ge", "Ge", "Ge", "Ge", "Ge", "Ge", "Ge", "Ge", "Ge", "Ge", "Ge", "Ge", "Ge", "Ge", "Ge", "Ge", "Ge", "Ge", "Ge", "Ge", "Ge", "Ge", "Ge", "Ge", "Ge", "Ge", "Ge", "Ge", "Ge", "Ge", "Ge", "Ge", "Ge", "Ge", "Ge", "Ge", "Ge", "Ge", "Ge", "Ge", "Ge", "Ge", "Ge", "Ge", "Ge", "Ge", "Ge", "Ge", "Sn", "Sn", "Sn", "Sn", "Sn", "Sn", "Sn", "Sn", "Au", "Au", "Au", "Au", "Au", "Au", "Au", "Au", "Sn", "Sn", "Sn", "Sn", "Sn", "Sn", "Sn", "Sn", "Au", "Au", "Au", "Au", "Au", "Au", "Au", "Au", "Sn", "Sn", "Sn", "Sn", "Sn", "Sn", "Sn", "Sn"], "cartesian_positions_angstrom": [[-5.585, 2.052, -16.471], [-11.967, -0.182, -16.057], [-13.943, 1.897, -16.149], [-1.629, 0.766, -16.184], [-4.544, 4.685, -16.308], [-7.531, 0.283, -15.692], [-9.683, 3.656, -16.196], [-13.18, -2.395, -14.853], [-3.471, 2.412, -14.74], [-7.733, 2.757, -14.5], [-2.358, 5.471, -14.684], [-9.702, -0.97, -14.697], [-0.779, 3.221, -14.41], [-11.466, 2.178, -14.631], [-6.248, 5.294, -14.308], [-0.012, 2.369, -12.098], [-3.996, 2.338, -12.011], [-2.071, 5.768, -11.992], [-8.001, 2.326, -11.867], [-11.965, 2.295, -11.968], [-9.992, -1.16, -11.991], [-5.991, -1.157, -11.749], [-0.006, 0.006, -11.256], [-3.979, 0.056, -11.07], [-12.028, -0.027, -11.15], [-10.008, 3.495, -11.063], [-5.982, 3.451, -11.013], [-2.006, 3.467, -11.07], [-8.036, 0.006, -11.049], [-14.051, 3.472, -8.723], [-3.994, 0.016, -8.605], [-12.046, -0.014, -8.659], [-10.038, 3.486, -8.6], [-5.996, 3.463, -8.564], [-1.998, 3.476, -8.607], [-8.035, 0.004, -8.59], [-14.038, 1.172, -7.808], [-12.063, -2.324, -7.802], [-1.982, 1.158, -7.791], [-10.052, 1.158, -7.791], [-3.994, 4.644, -7.778], [-8.019, 4.63, -7.781], [-6.013, 1.147, -7.77], [-8.027, 4.634, -5.325], [-4.013, 4.634, -5.325], [-6.02, 1.158, -5.325], [0.0, 4.634, -5.325], [-2.007, 1.158, -5.325], [-10.033, 1.158, -5.325], [-12.04, -2.317, -5.325], [-6.02, -1.158, -4.506], [-2.007, 5.793, -4.506], [-4.013, 2.317, -4.506], [-12.04, 2.317, -4.506], [0.0, 2.317, -4.506], [-8.027, 2.317, -4.506], [-10.033, -1.158, -4.506], [-6.02, -1.158, -2.048], [-2.007, 5.793, -2.048], [-4.013, 2.317, -2.048], [-12.04, 2.317, -2.048], [0.0, 2.317, -2.048], [-8.027, 2.317, -2.048], [-10.033, -1.158, -2.048], [-4.013, 0.0, -1.229], [0.0, 6.951, -1.229], [-2.007, 3.476, -1.229], [-10.033, 3.476, -1.229], [-12.04, 0.0, -1.229], [-6.02, 3.476, -1.229], [-8.027, 0.0, -1.229], [-4.013, 0.0, 1.229], [0.0, 6.951, 1.229], [-2.007, 3.476, 1.229], [-10.033, 3.476, 1.229], [-12.04, 0.0, 1.229], [-6.02, 3.476, 1.229], [-8.027, 0.0, 1.229], [-2.007, 1.158, 2.048], [-12.04, -2.317, 2.048], [0.0, 4.634, 2.048], [-8.027, 4.634, 2.048], [-10.033, 1.158, 2.048], [-4.013, 4.634, 2.048], [-6.02, 1.158, 2.048], [-2.007, 1.158, 4.506], [-12.04, -2.317, 4.506], [0.0, 4.634, 4.506], [-8.027, 4.634, 4.506], [-10.033, 1.158, 4.506], [-4.013, 4.634, 4.506], [-6.02, 1.158, 4.506], [0.0, 2.317, 5.325], [-10.033, -1.158, 5.325], [-12.04, 2.317, 5.325], [-6.02, -1.158, 5.325], [-8.027, 2.317, 5.325], [-2.007, 5.793, 5.325], [-4.013, 2.317, 5.325], [-12.05, 2.342, 7.796], [-10.037, -1.161, 7.776], [-8.044, 2.32, 7.779], [-0.019, 2.31, 7.793], [-2.007, 5.783, 7.813], [-4.014, 2.304, 7.79], [-6.001, -1.156, 7.774], [-12.05, 0.012, 8.563], [-6.03, 3.476, 8.566], [-8.016, -0.01, 8.568], [-10.036, 3.488, 8.65], [-0.014, 0.008, 8.679], [-2.023, 3.455, 8.658], [-4.01, -0.003, 8.66], [-12.046, 0.02, 11.004], [-6.058, 3.49, 11.011], [-8.012, -0.008, 11.015], [-10.01, 3.52, 11.137], [-0.044, 6.965, 11.179], [-2.027, 3.408, 11.148], [-4.007, -0.004, 11.152], [-12.042, -2.268, 11.93], [-8.002, 4.678, 11.997], [-9.999, 1.159, 11.826], [-6.051, 1.19, 11.886], [-14.063, 1.136, 11.906], [-4.052, 4.592, 11.917], [-2.04, 1.112, 12.152], [-11.872, -1.379, 14.459], [0.127, 4.203, 14.527], [-6.496, 1.784, 14.483], [-7.479, 4.598, 14.704], [-11.777, 2.482, 15.418], [-9.759, 0.668, 14.438], [-4.427, 4.449, 14.575], [-2.322, 0.714, 14.946], [-7.781, 0.044, 16.292], [-4.544, 2.611, 16.728], [-1.05, 5.845, 16.615], [-11.599, 4.737, 17.01], [-1.977, 3.236, 15.876], [-4.837, -0.051, 15.695], [-8.799, 4.223, 17.109], [-12.143, 2.005, 18.065], [-14.325, -2.066, 17.543], [-10.256, 0.041, 17.834], [-3.669, 5.205, 17.723], [-7.033, 2.32, 17.84], [-3.604, 1.851, 19.152], [-14.611, 1.104, 19.054], [-6.991, -0.875, 18.863], [-10.859, 4.106, 19.57], [-4.505, 6.447, 20.196], [-0.908, 2.018, 20.206], [-8.169, 3.783, 20.181], [-12.106, 0.057, 20.194], [-2.959, 4.15, 20.532], [-13.428, 3.144, 20.564], [-6.473, 1.52, 20.479], [-9.304, -0.49, 20.456], [-1.992, 6.663, 21.668], [-12.708, -1.622, 22.236], [-5.582, 4.046, 21.508], [-9.065, 1.755, 21.971], [-5.388, 0.413, 22.825], [-1.836, 3.146, 22.848], [-8.846, 5.138, 22.902], [-12.047, 1.808, 22.498]]}, "structure_relaxed_in_r2scan": {"lattice_angstrom": [[0.0, 6.951, 0.0], [-14.047, -3.476, 0.0], [-1.618, 0.276, 40.331]], "species": ["Au", "Au", "Au", "Au", "Au", "Au", "Au", "Sn", "Sn", "Sn", "Sn", "Sn", "Au", "Sn", "Sn", "Ge", "Ge", "Ge", "Ge", "Ge", "Ge", "Ge", "Ge", "Ge", "Ge", "Ge", "Ge", "Ge", "Ge", "Ge", "Ge", "Ge", "Ge", "Ge", "Ge", "Ge", "Ge", "Ge", "Ge", "Ge", "Ge", "Ge", "Ge", "Ge", "Ge", "Ge", "Ge", "Ge", "Ge", "Ge", "Ge", "Ge", "Ge", "Ge", "Ge", "Ge", "Ge", "Ge", "Ge", "Ge", "Ge", "Ge", "Ge", "Ge", "Ge", "Ge", "Ge", "Ge", "Ge", "Ge", "Ge", "Ge", "Ge", "Ge", "Ge", "Ge", "Ge", "Ge", "Ge", "Ge", "Ge", "Ge", "Ge", "Ge", "Ge", "Ge", "Ge", "Ge", "Ge", "Ge", "Ge", "Ge", "Ge", "Ge", "Ge", "Ge", "Ge", "Ge", "Ge", "Ge", "Ge", "Ge", "Ge", "Ge", "Ge", "Ge", "Ge", "Ge", "Ge", "Ge", "Ge", "Ge", "Ge", "Ge", "Ge", "Ge", "Ge", "Ge", "Ge", "Ge", "Ge", "Ge", "Ge", "Ge", "Ge", "Ge", "Ge", "Sn", "Sn", "Sn", "Sn", "Sn", "Sn", "Sn", "Sn", "Au", "Au", "Au", "Au", "Au", "Au", "Au", "Au", "Sn", "Sn", "Sn", "Sn", "Sn", "Sn", "Sn", "Sn", "Au", "Au", "Au", "Au", "Au", "Au", "Au", "Au", "Sn", "Sn", "Sn", "Sn", "Sn", "Sn", "Sn", "Sn"], "cartesian_positions_angstrom": [[-5.597, 2.03, -16.308], [-11.865, -0.136, -16.04], [-13.972, 1.842, -16.081], [-1.553, 0.782, -16.155], [-4.534, 4.694, -16.324], [-7.574, 0.247, -15.675], [-9.691, 3.668, -16.154], [-13.13, -2.289, -14.818], [-3.449, 2.399, -14.696], [-7.78, 2.71, -14.439], [-2.392, 5.507, -14.67], [-9.707, -1.004, -14.592], [-0.815, 3.224, -14.32], [-11.525, 2.23, -14.604], [-6.265, 5.244, -14.324], [-0.038, 2.386, -12.016], [-4.006, 2.326, -11.976], [-2.067, 5.779, -11.979], [-8.018, 2.324, -11.82], [-11.985, 2.31, -11.924], [-10.01, -1.156, -11.913], [-5.992, -1.146, -11.751], [-0.016, 0.014, -11.234], [-3.977, 0.039, -11.056], [-12.044, -0.016, -11.125], [-10.02, 3.485, -11.036], [-5.99, 3.453, -11.018], [-2.035, 3.481, -11.055], [-8.034, -0.002, -11.03], [-14.044, 3.476, -8.701], [-4.004, 0.019, -8.595], [-12.042, -0.007, -8.64], [-10.037, 3.486, -8.582], [-5.999, 3.469, -8.566], [-2.006, 3.483, -8.596], [-8.027, 0.001, -8.575], [-14.039, 1.166, -7.812], [-12.056, -2.322, -7.802], [-1.987, 1.155, -7.798], [-10.042, 1.153, -7.791], [-4.002, 4.645, -7.779], [-8.017, 4.627, -7.78], [-6.014, 1.15, -7.772], [-8.027, 4.634, -5.325], [-4.013, 4.634, -5.325], [-6.02, 1.158, -5.325], [0.0, 4.634, -5.325], [-2.007, 1.158, -5.325], [-10.033, 1.158, -5.325], [-12.04, -2.317, -5.325], [-6.02, -1.158, -4.506], [-2.007, 5.793, -4.506], [-4.013, 2.317, -4.506], [-12.04, 2.317, -4.506], [0.0, 2.317, -4.506], [-8.027, 2.317, -4.506], [-10.033, -1.158, -4.506], [-6.02, -1.158, -2.048], [-2.007, 5.793, -2.048], [-4.013, 2.317, -2.048], [-12.04, 2.317, -2.048], [0.0, 2.317, -2.048], [-8.027, 2.317, -2.048], [-10.033, -1.158, -2.048], [-4.013, 0.0, -1.229], [0.0, 6.951, -1.229], [-2.007, 3.476, -1.229], [-10.033, 3.476, -1.229], [-12.04, 0.0, -1.229], [-6.02, 3.476, -1.229], [-8.027, 0.0, -1.229], [-4.013, 0.0, 1.229], [0.0, 6.951, 1.229], [-2.007, 3.476, 1.229], [-10.033, 3.476, 1.229], [-12.04, 0.0, 1.229], [-6.02, 3.476, 1.229], [-8.027, 0.0, 1.229], [-2.007, 1.158, 2.048], [-12.04, -2.317, 2.048], [0.0, 4.634, 2.048], [-8.027, 4.634, 2.048], [-10.033, 1.158, 2.048], [-4.013, 4.634, 2.048], [-6.02, 1.158, 2.048], [-2.007, 1.158, 4.506], [-12.04, -2.317, 4.506], [0.0, 4.634, 4.506], [-8.027, 4.634, 4.506], [-10.033, 1.158, 4.506], [-4.013, 4.634, 4.506], [-6.02, 1.158, 4.506], [0.0, 2.317, 5.325], [-10.033, -1.158, 5.325], [-12.04, 2.317, 5.325], [-6.02, -1.158, 5.325], [-8.027, 2.317, 5.325], [-2.007, 5.793, 5.325], [-4.013, 2.317, 5.325], [-12.051, 2.345, 7.801], [-10.039, -1.158, 7.775], [-8.045, 2.326, 7.782], [-0.018, 2.317, 7.794], [-2.007, 5.787, 7.82], [-4.021, 2.314, 7.793], [-6.006, -1.152, 7.772], [-12.048, 0.009, 8.562], [-6.034, 3.481, 8.571], [-8.018, -0.011, 8.547], [-10.037, 3.487, 8.639], [-0.013, 0.01, 8.666], [-2.023, 3.452, 8.652], [-4.013, -0.001, 8.638], [-12.048, 0.002, 11.007], [-6.068, 3.494, 11.021], [-8.019, -0.013, 10.983], [-10.015, 3.508, 11.126], [-0.036, 6.968, 11.164], [-2.03, 3.415, 11.143], [-4.023, -0.002, 11.124], [-12.039, -2.295, 11.93], [-8.021, 4.677, 11.973], [-10.001, 1.14, 11.794], [-6.061, 1.174, 11.846], [-14.06, 1.135, 11.876], [-4.054, 4.602, 11.881], [-2.051, 1.099, 12.099], [-11.869, -1.357, 14.457], [0.114, 4.202, 14.489], [-6.578, 1.715, 14.446], [-7.466, 4.566, 14.666], [-11.782, 2.472, 15.372], [-9.744, 0.674, 14.402], [-4.428, 4.536, 14.548], [-2.301, 0.717, 14.896], [-7.8, 0.032, 16.317], [-4.558, 2.697, 16.676], [-0.994, 5.864, 16.609], [-11.654, 4.692, 16.993], [-2.004, 3.265, 15.836], [-4.812, 0.024, 15.715], [-8.816, 4.233, 17.11], [-12.144, 1.991, 18.032], [-14.425, -1.97, 17.497], [-10.299, -0.009, 17.825], [-3.622, 5.212, 17.688], [-7.009, 2.338, 17.786], [-3.507, 1.818, 19.032], [-14.601, 1.084, 19.045], [-6.985, -0.817, 18.876], [-10.836, 4.059, 19.514], [-4.442, 6.444, 20.191], [-0.9, 1.995, 20.27], [-8.115, 3.814, 20.107], [-12.106, 0.074, 20.149], [-2.946, 4.144, 20.516], [-13.369, 3.11, 20.574], [-6.378, 1.542, 20.38], [-9.372, -0.55, 20.49], [-1.962, 6.675, 21.717], [-12.739, -1.592, 22.199], [-5.544, 3.992, 21.51], [-8.91, 1.724, 21.882], [-5.504, 0.45, 22.808], [-1.886, 3.111, 22.846], [-8.908, 5.034, 22.872], [-11.951, 1.737, 22.476]]}}, {"contact_face": "(0001)", "contact_strains_percent": [6.4, 6.4], "area_angstrom2": 55.8, "formula": "Au15Ge63Sn21", "electron_barrier_eV": 0.66, "hole_barrier_eV": -0.01, "interface_energy_J_per_m2": 0.3, "k_mesh": [4, 4, 1], "largest_force_eV_per_angstrom": 0.059, "relaxation_settled": true, "thickest_mixed_layer_angstrom": 0.1, "contact_atoms": 36, "contact_atoms_over_3.6_angstrom_from_the_semiconductors": 28, "structure_from_the_learned_potential": {"lattice_angstrom": [[8.027, 0.0, 0.0], [-4.013, 6.951, 0.0], [0.559, -2.944, 42.55]], "species": ["Sn", "Sn", "Sn", "Sn", "Au", "Au", "Sn", "Au", "Sn", "Sn", "Ge", "Ge", "Ge", "Ge", "Ge", "Ge", "Ge", "Ge", "Ge", "Ge", "Ge", "Ge", "Ge", "Ge", "Ge", "Ge", "Ge", "Ge", "Ge", "Ge", "Ge", "Ge", "Ge", "Ge", "Ge", "Ge", "Ge", "Ge", "Ge", "Ge", "Ge", "Ge", "Ge", "Ge", "Ge", "Ge", "Ge", "Ge", "Ge", "Ge", "Ge", "Ge", "Ge", "Ge", "Ge", "Ge", "Ge", "Ge", "Ge", "Ge", "Ge", "Ge", "Ge", "Ge", "Ge", "Ge", "Ge", "Ge", "Ge", "Ge", "Ge", "Ge", "Ge", "Sn", "Sn", "Sn", "Au", "Sn", "Au", "Au", "Sn", "Sn", "Sn", "Sn", "Au", "Au", "Au", "Sn", "Sn", "Sn", "Au", "Au", "Au", "Sn", "Sn", "Sn", "Au", "Au", "Au"], "cartesian_positions_angstrom": [[-1.242, 5.386, -17.585], [3.072, 2.968, -17.592], [7.012, 0.83, -17.332], [0.678, 3.72, -15.749], [-0.033, 7.092, -15.749], [4.315, 4.692, -15.772], [4.909, 2.38, -14.531], [-0.448, 1.581, -14.527], [-2.375, 6.679, -14.481], [2.222, 6.025, -14.493], [-0.071, 2.211, -12.063], [4.072, 2.345, -11.964], [-2.011, 5.857, -11.924], [2.019, 5.765, -11.852], [1.966, 3.397, -11.202], [-1.971, 3.509, -11.104], [4.028, 0.033, -11.085], [-0.004, -0.016, -10.985], [2.002, 3.448, -8.69], [-1.986, 3.5, -8.63], [0.012, 6.962, -8.616], [-0.006, -0.006, -8.551], [4.004, 4.611, -7.793], [0.025, 4.638, -7.793], [6.02, 1.183, -7.78], [2.013, 1.156, -7.78], [2.007, 1.158, -5.325], [0.0, 4.634, -5.325], [6.02, 1.158, -5.325], [4.013, 4.634, -5.325], [4.013, 2.317, -4.506], [2.007, 5.793, -4.506], [0.0, 2.317, -4.506], [-2.007, 5.793, -4.506], [4.013, 2.317, -2.048], [2.007, 5.793, -2.048], [0.0, 2.317, -2.048], [-2.007, 5.793, -2.048], [-2.007, 3.476, -1.229], [-4.013, 6.951, -1.229], [2.007, 3.476, -1.229], [0.0, 6.951, -1.229], [6.02, 3.476, 1.229], [4.013, 6.951, 1.229], [2.007, 3.476, 1.229], [0.0, 6.951, 1.229], [0.0, 4.634, 2.048], [2.007, 1.158, 2.048], [4.013, 4.634, 2.048], [6.02, 1.158, 2.048], [0.0, 4.634, 4.506], [2.007, 1.158, 4.506], [4.013, 4.634, 4.506], [6.02, 1.158, 4.506], [2.007, 5.793, 5.325], [4.013, 2.317, 5.325], [-2.007, 5.793, 5.325], [0.0, 2.317, 5.325], [0.003, 2.32, 7.777], [-2.0, 5.808, 7.77], [2.012, 5.778, 7.802], [3.99, 2.319, 7.803], [-2.007, 3.485, 8.555], [0.007, 0.01, 8.611], [0.009, 6.944, 8.631], [1.979, 3.468, 8.703], [-2.001, 3.515, 10.98], [0.052, 0.002, 11.068], [-0.06, 6.88, 11.092], [1.909, 3.454, 11.223], [4.006, 4.624, 11.761], [2.026, 1.099, 12.012], [-0.124, 4.64, 12.114], [6.003, 1.172, 12.126], [4.518, 4.699, 14.339], [2.42, 0.482, 14.64], [-0.73, 4.748, 14.619], [6.489, 2.063, 14.834], [3.968, 6.932, 15.788], [3.905, 2.462, 15.764], [1.734, 4.766, 15.808], [-1.68, 4.848, 17.398], [6.157, 0.318, 17.815], [2.173, 2.385, 17.873], [0.888, 0.022, 18.553], [4.937, 2.712, 18.511], [0.905, 4.834, 18.539], [3.514, 4.773, 20.014], [3.464, 0.059, 20.067], [-0.543, 2.478, 20.043], [0.76, 0.118, 21.329], [4.758, 2.388, 21.275], [0.764, 4.724, 21.316], [6.15, 0.109, 22.599], [2.146, 2.447, 22.648], [-1.907, 4.768, 22.621], [0.846, 0.178, 24.09], [4.713, 2.554, 24.038], [0.974, 4.717, 24.06]]}, "structure_relaxed_in_r2scan": {"lattice_angstrom": [[8.027, 0.0, 0.0], [-4.013, 6.951, 0.0], [0.602, -3.067, 42.454]], "species": ["Sn", "Sn", "Sn", "Sn", "Au", "Au", "Sn", "Au", "Sn", "Sn", "Ge", "Ge", "Ge", "Ge", "Ge", "Ge", "Ge", "Ge", "Ge", "Ge", "Ge", "Ge", "Ge", "Ge", "Ge", "Ge", "Ge", "Ge", "Ge", "Ge", "Ge", "Ge", "Ge", "Ge", "Ge", "Ge", "Ge", "Ge", "Ge", "Ge", "Ge", "Ge", "Ge", "Ge", "Ge", "Ge", "Ge", "Ge", "Ge", "Ge", "Ge", "Ge", "Ge", "Ge", "Ge", "Ge", "Ge", "Ge", "Ge", "Ge", "Ge", "Ge", "Ge", "Ge", "Ge", "Ge", "Ge", "Ge", "Ge", "Ge", "Ge", "Ge", "Ge", "Sn", "Sn", "Sn", "Au", "Sn", "Au", "Au", "Sn", "Sn", "Sn", "Sn", "Au", "Au", "Au", "Sn", "Sn", "Sn", "Au", "Au", "Au", "Sn", "Sn", "Sn", "Au", "Au", "Au"], "cartesian_positions_angstrom": [[-1.345, 5.424, -17.483], [3.032, 2.999, -17.462], [6.97, 0.874, -17.287], [0.615, 3.753, -15.691], [0.054, 7.073, -15.719], [4.428, 4.738, -15.752], [4.934, 2.398, -14.485], [-0.44, 1.564, -14.499], [-2.302, 6.759, -14.401], [2.281, 5.964, -14.471], [-0.067, 2.191, -12.02], [4.075, 2.334, -11.928], [-2.005, 5.83, -11.881], [2.014, 5.743, -11.818], [1.962, 3.378, -11.186], [-1.962, 3.489, -11.081], [4.029, 0.023, -11.077], [-0.009, -0.033, -10.974], [2.005, 3.438, -8.676], [-1.976, 3.494, -8.612], [0.021, 6.956, -8.605], [-0.0, -0.022, -8.542], [4.005, 4.601, -7.795], [0.03, 4.635, -7.796], [6.025, 1.177, -7.782], [2.013, 1.148, -7.786], [2.007, 1.158, -5.325], [0.0, 4.634, -5.325], [6.02, 1.158, -5.325], [4.013, 4.634, -5.325], [4.013, 2.317, -4.506], [2.007, 5.793, -4.506], [0.0, 2.317, -4.506], [-2.007, 5.793, -4.506], [4.013, 2.317, -2.048], [2.007, 5.793, -2.048], [0.0, 2.317, -2.048], [-2.007, 5.793, -2.048], [-2.007, 3.476, -1.229], [-4.013, 6.951, -1.229], [2.007, 3.476, -1.229], [0.0, 6.951, -1.229], [6.02, 3.476, 1.229], [4.013, 6.951, 1.229], [2.007, 3.476, 1.229], [0.0, 6.951, 1.229], [0.0, 4.634, 2.048], [2.007, 1.158, 2.048], [4.013, 4.634, 2.048], [6.02, 1.158, 2.048], [0.0, 4.634, 4.506], [2.007, 1.158, 4.506], [4.013, 4.634, 4.506], [6.02, 1.158, 4.506], [2.007, 5.793, 5.325], [4.013, 2.317, 5.325], [-2.007, 5.793, 5.325], [0.0, 2.317, 5.325], [-0.008, 2.317, 7.788], [-2.005, 5.812, 7.772], [2.002, 5.783, 7.802], [3.974, 2.336, 7.807], [-2.024, 3.494, 8.552], [-0.005, 0.001, 8.605], [0.0, 6.96, 8.604], [1.956, 3.484, 8.694], [-2.034, 3.526, 10.984], [0.078, -0.029, 11.069], [-0.091, 6.901, 11.064], [1.873, 3.501, 11.211], [3.98, 4.611, 11.819], [2.016, 1.147, 11.963], [-0.179, 4.678, 12.07], [6.011, 1.153, 12.014], [4.35, 4.628, 14.463], [2.513, 0.486, 14.552], [-0.812, 4.72, 14.579], [6.617, 1.995, 14.665], [4.145, 7.031, 15.812], [4.164, 2.202, 15.844], [1.646, 4.668, 15.775], [-1.66, 5.012, 17.364], [6.07, 0.513, 17.568], [2.203, 2.483, 17.798], [0.869, 0.187, 18.556], [4.99, 2.895, 18.532], [1.004, 5.031, 18.492], [3.531, 4.829, 19.998], [3.477, 0.07, 19.984], [-0.529, 2.442, 19.998], [0.782, 0.102, 21.332], [4.705, 2.354, 21.237], [0.775, 4.653, 21.232], [6.11, 0.058, 22.605], [2.107, 2.397, 22.659], [-1.904, 4.69, 22.634], [0.802, 0.094, 24.066], [4.654, 2.443, 23.985], [0.909, 4.631, 23.999]]}}, {"contact_face": "(10-10)", "contact_strains_percent": [5.6, -5.3], "area_angstrom2": 97.6, "formula": "Au26Ge112Sn30", "electron_barrier_eV": 0.68, "hole_barrier_eV": -0.03, "interface_energy_J_per_m2": 0.63, "k_mesh": [4, 4, 1], "largest_force_eV_per_angstrom": 0.064, "relaxation_settled": true, "thickest_mixed_layer_angstrom": 0.0, "contact_atoms": 56, "contact_atoms_over_3.6_angstrom_from_the_semiconductors": 40, "structure_from_the_learned_potential": {"lattice_angstrom": [[-2.007, 10.427, 0.0], [-8.027, -6.951, 0.0], [0.449, 3.255, 40.543]], "species": ["Au", "Au", "Au", "Au", "Au", "Au", "Sn", "Au", "Sn", "Sn", "Sn", "Au", "Au", "Sn", "Sn", "Sn", "Ge", "Ge", "Ge", "Ge", "Ge", "Ge", "Ge", "Ge", "Ge", "Ge", "Ge", "Ge", "Ge", "Ge", "Ge", "Ge", "Ge", "Ge", "Ge", "Ge", "Ge", "Ge", "Ge", "Ge", "Ge", "Ge", "Ge", "Ge", "Ge", "Ge", "Ge", "Ge", "Ge", "Ge", "Ge", "Ge", "Ge", "Ge", "Ge", "Ge", "Ge", "Ge", "Ge", "Ge", "Ge", "Ge", "Ge", "Ge", "Ge", "Ge", "Ge", "Ge", "Ge", "Ge", "Ge", "Ge", "Ge", "Ge", "Ge", "Ge", "Ge", "Ge", "Ge", "Ge", "Ge", "Ge", "Ge", "Ge", "Ge", "Ge", "Ge", "Ge", "Ge", "Ge", "Ge", "Ge", "Ge", "Ge", "Ge", "Ge", "Ge", "Ge", "Ge", "Ge", "Ge", "Ge", "Ge", "Ge", "Ge", "Ge", "Ge", "Ge", "Ge", "Ge", "Ge", "Ge", "Ge", "Ge", "Ge", "Ge", "Ge", "Ge", "Ge", "Ge", "Ge", "Ge", "Ge", "Ge", "Ge", "Ge", "Ge", "Ge", "Au", "Sn", "Sn", "Sn", "Sn", "Au", "Sn", "Sn", "Sn", "Au", "Au", "Au", "Au", "Au", "Au", "Sn", "Sn", "Sn", "Sn", "Au", "Sn", "Sn", "Sn", "Sn", "Au", "Au", "Au", "Au", "Au", "Au", "Au", "Au", "Sn", "Sn", "Sn", "Sn", "Sn", "Sn", "Sn", "Sn"], "cartesian_positions_angstrom": [[-7.724, 1.156, -17.53], [-3.874, 7.182, -17.667], [-1.673, 3.646, -15.956], [-0.458, 1.004, -16.325], [-4.784, 0.039, -16.485], [-5.829, 3.167, -16.16], [-4.332, -2.786, -16.378], [-1.678, 7.138, -15.836], [-3.64, 2.057, -14.828], [-2.78, 9.29, -14.616], [-7.191, 0.98, -14.746], [-8.274, 3.685, -14.362], [-6.224, -1.703, -14.573], [-5.952, 5.406, -14.473], [-7.506, -4.158, -14.398], [-2.951, 5.385, -14.302], [-1.912, -1.152, -12.05], [-8.023, 2.455, -12.063], [-3.976, 2.312, -12.07], [-6.002, -1.244, -12.1], [-8.029, -4.595, -11.813], [-6.028, 5.811, -11.813], [-2.029, 5.76, -11.837], [-3.996, -0.026, -11.246], [-7.984, 0.037, -11.243], [-5.972, 3.457, -11.099], [0.007, 0.022, -11.032], [-3.999, 6.998, -11.058], [-6.027, -3.451, -10.985], [-2.038, 3.454, -11.019], [-4.006, -0.01, -8.718], [-8.019, 0.014, -8.718], [-6.008, 3.446, -8.625], [-10.031, 3.477, -8.578], [-4.01, 6.974, -8.596], [-6.009, -3.466, -8.552], [-2.018, 3.464, -8.571], [-6.008, 1.129, -7.808], [-2.024, 1.141, -7.784], [-8.01, 4.626, -7.781], [-8.032, -2.294, -7.796], [-4.003, -2.292, -7.778], [-1.983, 8.105, -7.788], [-4.023, 4.642, -7.785], [-8.027, -2.317, -5.325], [-2.007, 8.11, -5.325], [-6.02, 1.158, -5.325], [-8.027, 4.634, -5.325], [-2.007, 1.158, -5.325], [-4.013, 4.634, -5.325], [-4.013, -2.317, -5.325], [-6.02, -1.158, -4.506], [-8.027, 2.317, -4.506], [-4.013, 2.317, -4.506], [-6.02, 5.793, -4.506], [-8.027, -4.634, -4.506], [-2.007, 5.793, -4.506], [-2.007, -1.158, -4.506], [-6.02, -1.158, -2.048], [-8.027, 2.317, -2.048], [-4.013, 2.317, -2.048], [-6.02, 5.793, -2.048], [-8.027, -4.634, -2.048], [-2.007, 5.793, -2.048], [-2.007, -1.158, -2.048], [-4.013, 0.0, -1.229], [-6.02, 3.476, -1.229], [-2.007, 3.476, -1.229], [-4.013, 6.951, -1.229], [-6.02, -3.476, -1.229], [-8.027, 0.0, -1.229], [-2.007, 10.427, -1.229], [-4.013, 0.0, 1.229], [-6.02, 3.476, 1.229], [-2.007, 3.476, 1.229], [-4.013, 6.951, 1.229], [-6.02, -3.476, 1.229], [-8.027, 0.0, 1.229], [0.0, 0.0, 1.229], [-2.007, 1.158, 2.048], [-4.013, 4.634, 2.048], [-8.027, -2.317, 2.048], [-2.007, 8.11, 2.048], [-4.013, -2.317, 2.048], [-6.02, 1.158, 2.048], [-8.027, 4.634, 2.048], [-2.007, 1.158, 4.506], [-4.013, 4.634, 4.506], [-8.027, -2.317, 4.506], [-2.007, 8.11, 4.506], [-4.013, -2.317, 4.506], [-6.02, 1.158, 4.506], [-8.027, 4.634, 4.506], [-8.027, -4.634, 5.325], [-2.007, 5.793, 5.325], [-6.02, -1.158, 5.325], [-8.027, 2.317, 5.325], [-2.007, -1.158, 5.325], [-4.013, 2.317, 5.325], [-6.02, 5.793, 5.325], [-8.018, 2.296, 7.778], [-4.013, 2.313, 7.793], [-8.013, -4.616, 7.782], [-2.053, -1.148, 7.78], [-2.004, 5.774, 7.8], [-6.035, 5.802, 7.792], [-6.014, -1.153, 7.79], [-6.02, 3.479, 8.605], [-4.018, 6.958, 8.592], [-8.04, -6.959, 8.506], [-8.017, -0.021, 8.634], [-2.001, 3.448, 8.649], [-6.019, -3.448, 8.67], [-4.044, 0.017, 8.692], [-4.03, 6.948, 11.05], [-6.023, 3.464, 11.068], [-0.032, -0.022, 10.923], [-7.987, -0.028, 11.108], [-1.98, 3.408, 11.131], [-6.048, -3.415, 11.172], [-4.062, 0.034, 11.2], [-3.997, 4.631, 11.861], [-8.076, 4.639, 11.755], [-1.99, 8.091, 11.79], [-6.095, 1.231, 12.126], [-3.984, -2.312, 12.009], [-8.076, -2.318, 12.084], [-1.963, 1.054, 12.027], [-6.676, 2.177, 14.473], [-6.259, -0.503, 15.119], [-3.57, 4.694, 14.485], [-8.756, 4.219, 14.267], [-1.582, 8.395, 14.399], [-1.693, 0.266, 14.411], [-3.508, -1.963, 14.677], [-8.584, -2.605, 14.798], [-3.717, 1.936, 15.33], [-7.301, -4.577, 16.336], [-8.99, -0.349, 16.415], [-5.012, 6.158, 16.242], [-3.338, 8.546, 16.515], [-5.774, 1.502, 17.19], [-5.288, -2.59, 16.76], [-6.874, -0.776, 18.245], [-6.854, 4.182, 16.641], [-2.915, 5.272, 17.884], [-1.254, 0.704, 17.337], [-3.134, 2.562, 17.949], [-9.592, 1.197, 18.765], [-7.564, -3.946, 19.018], [-3.619, -3.455, 18.881], [-4.937, 2.299, 19.935], [-3.129, 6.567, 20.454], [-1.608, 1.304, 20.21], [-5.347, -4.91, 20.399], [-6.956, 0.665, 20.908], [-1.907, 4.019, 20.263], [-2.195, -1.245, 19.374], [-7.53, 2.968, 19.012], [-6.015, -2.066, 20.533], [-8.745, -1.087, 21.968], [-7.223, -6.84, 21.155], [-4.826, 4.713, 21.656], [-4.025, -0.283, 21.258], [-3.397, 7.714, 22.932], [-1.882, 2.761, 22.872], [-5.647, -3.266, 22.949], [-7.195, 1.639, 23.488]]}, "structure_relaxed_in_r2scan": {"lattice_angstrom": [[-2.007, 10.427, 0.0], [-8.027, -6.951, 0.0], [0.435, 3.26, 40.501]], "species": ["Au", "Au", "Au", "Au", "Au", "Au", "Sn", "Au", "Sn", "Sn", "Sn", "Au", "Au", "Sn", "Sn", "Sn", "Ge", "Ge", "Ge", "Ge", "Ge", "Ge", "Ge", "Ge", "Ge", "Ge", "Ge", "Ge", "Ge", "Ge", "Ge", "Ge", "Ge", "Ge", "Ge", "Ge", "Ge", "Ge", "Ge", "Ge", "Ge", "Ge", "Ge", "Ge", "Ge", "Ge", "Ge", "Ge", "Ge", "Ge", "Ge", "Ge", "Ge", "Ge", "Ge", "Ge", "Ge", "Ge", "Ge", "Ge", "Ge", "Ge", "Ge", "Ge", "Ge", "Ge", "Ge", "Ge", "Ge", "Ge", "Ge", "Ge", "Ge", "Ge", "Ge", "Ge", "Ge", "Ge", "Ge", "Ge", "Ge", "Ge", "Ge", "Ge", "Ge", "Ge", "Ge", "Ge", "Ge", "Ge", "Ge", "Ge", "Ge", "Ge", "Ge", "Ge", "Ge", "Ge", "Ge", "Ge", "Ge", "Ge", "Ge", "Ge", "Ge", "Ge", "Ge", "Ge", "Ge", "Ge", "Ge", "Ge", "Ge", "Ge", "Ge", "Ge", "Ge", "Ge", "Ge", "Ge", "Ge", "Ge", "Ge", "Ge", "Ge", "Ge", "Ge", "Ge", "Au", "Sn", "Sn", "Sn", "Sn", "Au", "Sn", "Sn", "Sn", "Au", "Au", "Au", "Au", "Au", "Au", "Sn", "Sn", "Sn", "Sn", "Au", "Sn", "Sn", "Sn", "Sn", "Au", "Au", "Au", "Au", "Au", "Au", "Au", "Au", "Sn", "Sn", "Sn", "Sn", "Sn", "Sn", "Sn", "Sn"], "cartesian_positions_angstrom": [[-7.664, 1.165, -17.479], [-3.85, 7.164, -17.649], [-1.691, 3.659, -15.927], [-0.541, 0.982, -16.273], [-4.734, 0.054, -16.416], [-5.825, 3.201, -16.11], [-4.384, -2.753, -16.419], [-1.635, 7.184, -15.79], [-3.62, 2.072, -14.757], [-2.777, 9.288, -14.525], [-7.147, 1.005, -14.711], [-8.266, 3.682, -14.308], [-6.265, -1.706, -14.531], [-5.948, 5.489, -14.466], [-7.52, -4.185, -14.35], [-2.955, 5.443, -14.28], [-1.943, -1.176, -11.994], [-8.041, 2.424, -12.004], [-3.988, 2.315, -12.024], [-6.035, -1.258, -12.051], [-8.04, -4.608, -11.78], [-6.039, 5.811, -11.802], [-2.035, 5.758, -11.812], [-4.02, -0.031, -11.24], [-7.999, 0.018, -11.21], [-5.984, 3.457, -11.102], [-0.014, 0.007, -11.023], [-4.008, 6.97, -11.031], [-6.034, -3.47, -10.971], [-2.04, 3.454, -11.007], [-4.008, -0.017, -8.71], [-8.023, 0.015, -8.69], [-6.014, 3.446, -8.623], [-10.033, 3.477, -8.57], [-4.016, 6.967, -8.577], [-6.014, -3.473, -8.539], [-2.018, 3.461, -8.565], [-6.007, 1.131, -7.815], [-2.025, 1.138, -7.789], [-8.012, 4.62, -7.783], [-8.034, -2.301, -7.796], [-4.007, -2.3, -7.78], [-1.99, 8.104, -7.79], [-4.023, 4.634, -7.787], [-8.027, -2.317, -5.325], [-2.007, 8.11, -5.325], [-6.02, 1.158, -5.325], [-8.027, 4.634, -5.325], [-2.007, 1.158, -5.325], [-4.013, 4.634, -5.325], [-4.013, -2.317, -5.325], [-6.02, -1.158, -4.506], [-8.027, 2.317, -4.506], [-4.013, 2.317, -4.506], [-6.02, 5.793, -4.506], [-8.027, -4.634, -4.506], [-2.007, 5.793, -4.506], [-2.007, -1.158, -4.506], [-6.02, -1.158, -2.048], [-8.027, 2.317, -2.048], [-4.013, 2.317, -2.048], [-6.02, 5.793, -2.048], [-8.027, -4.634, -2.048], [-2.007, 5.793, -2.048], [-2.007, -1.158, -2.048], [-4.013, 0.0, -1.229], [-6.02, 3.476, -1.229], [-2.007, 3.476, -1.229], [-4.013, 6.951, -1.229], [-6.02, -3.476, -1.229], [-8.027, 0.0, -1.229], [-2.007, 10.427, -1.229], [-4.013, 0.0, 1.229], [-6.02, 3.476, 1.229], [-2.007, 3.476, 1.229], [-4.013, 6.951, 1.229], [-6.02, -3.476, 1.229], [-8.027, 0.0, 1.229], [0.0, 0.0, 1.229], [-2.007, 1.158, 2.048], [-4.013, 4.634, 2.048], [-8.027, -2.317, 2.048], [-2.007, 8.11, 2.048], [-4.013, -2.317, 2.048], [-6.02, 1.158, 2.048], [-8.027, 4.634, 2.048], [-2.007, 1.158, 4.506], [-4.013, 4.634, 4.506], [-8.027, -2.317, 4.506], [-2.007, 8.11, 4.506], [-4.013, -2.317, 4.506], [-6.02, 1.158, 4.506], [-8.027, 4.634, 4.506], [-8.027, -4.634, 5.325], [-2.007, 5.793, 5.325], [-6.02, -1.158, 5.325], [-8.027, 2.317, 5.325], [-2.007, -1.158, 5.325], [-4.013, 2.317, 5.325], [-6.02, 5.793, 5.325], [-8.021, 2.303, 7.781], [-4.016, 2.319, 7.796], [-8.016, -4.614, 7.787], [-2.046, -1.142, 7.782], [-2.001, 5.782, 7.806], [-6.033, 5.808, 7.794], [-6.01, -1.148, 7.793], [-6.022, 3.485, 8.593], [-4.013, 6.963, 8.584], [-8.039, -6.954, 8.512], [-8.01, -0.015, 8.627], [-2.001, 3.452, 8.641], [-6.017, -3.447, 8.658], [-4.036, 0.023, 8.686], [-4.027, 6.954, 11.04], [-6.028, 3.474, 11.054], [-0.025, -0.011, 10.934], [-7.996, -0.014, 11.098], [-1.985, 3.435, 11.127], [-6.064, -3.41, 11.156], [-4.062, 0.052, 11.196], [-4.008, 4.637, 11.845], [-8.067, 4.652, 11.738], [-1.997, 8.101, 11.782], [-6.094, 1.239, 12.082], [-3.992, -2.307, 11.949], [-8.07, -2.296, 12.058], [-1.965, 1.086, 11.993], [-6.618, 2.177, 14.442], [-6.21, -0.506, 15.125], [-3.533, 4.696, 14.453], [-8.732, 4.205, 14.244], [-1.607, 8.376, 14.399], [-1.672, 0.263, 14.379], [-3.487, -2.003, 14.605], [-8.55, -2.558, 14.779], [-3.715, 1.941, 15.268], [-7.205, -4.498, 16.278], [-8.913, -0.302, 16.451], [-4.998, 6.121, 16.239], [-3.381, 8.565, 16.482], [-5.786, 1.511, 17.184], [-5.167, -2.511, 16.788], [-6.827, -0.792, 18.24], [-6.88, 4.17, 16.623], [-2.822, 5.236, 17.862], [-1.143, 0.744, 17.271], [-3.144, 2.494, 17.928], [-9.654, 1.23, 18.783], [-7.584, -3.903, 18.986], [-3.618, -3.544, 18.892], [-4.96, 2.244, 19.933], [-3.152, 6.535, 20.435], [-1.564, 1.221, 20.144], [-5.419, -4.912, 20.402], [-7.041, 0.68, 20.857], [-1.935, 3.952, 20.248], [-2.288, -1.238, 19.175], [-7.55, 2.98, 18.976], [-6.027, -2.042, 20.574], [-8.785, -1.074, 21.956], [-7.215, -6.898, 21.144], [-4.823, 4.658, 21.612], [-3.987, -0.311, 21.2], [-3.431, 7.698, 22.89], [-1.896, 2.724, 22.824], [-5.706, -3.274, 22.951], [-7.219, 1.614, 23.468]]}}], "notes_on_the_results": {"notes": ["at hole barriers under 0.02 eV the Fermi level is inside r²SCAN's own valence band, whose holes may hold the barrier up", "the search could add or remove atoms at the chemical potentials given, as if from a reservoir, and the interface energy includes what that gained; had the two crystals been their only source, with pure elements left over, the same cells would give 0.66 J/m², or less if those elements reacted in turn"]}, "run_times": ["structure search with the learned potential PET-MAD, 3 runs (99 to 168 atoms): 448 to 689 s each on 16 vCPUs (AMD EPYC).", "r²SCAN relaxation in our DFT code, 2 runs (167 to 168 atoms): 154 to 269 s each on 60 vCPUs (AMD EPYC).", "r²SCAN single point in our DFT code (167 atoms): 249 s on 60 vCPUs (AMD EPYC).", "r²SCAN relaxation in our DFT code (99 atoms): 102 s on 16 vCPUs (AMD EPYC).", "r²SCAN single point in our DFT code (99 atoms): 277 s on 16 vCPUs (Intel Xeon).", "r²SCAN single point in our DFT code (168 atoms): 255 s on 60 vCPUs (AMD EPYC)."]}